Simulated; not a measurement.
{"formula": "C", "space_group": "Immm", "property": "band gap", "method": {"name": "HSE06, without phonons or spin–orbit coupling, but for the values that name the coupling", "program": "dft", "known_error": "In our tests on 150 semiconductors to which it gave 1 to 4 eV, HSE06 missed the measured gap by 0.3 eV on average, and was up to about 1 eV too narrow in ionic ones."}, "notes": ["HSE06's band edges were sought on its k-mesh, at points where the ground state's bands lie at or near their edges, and where its own levels pointed to a narrower gap. So a place that symmetry doesn't fix is usually taken from those bands, and is only rough.", "Coordinates of k are in the reciprocal axes of the conventional cell.", "The remaining notes are on the crystal's structure and ground state.", "The measured crystal that matches it was made under high pressure, and may be only metastable at normal pressure.", "A real form can lie above another if it is made at high pressure or temperature. DFT can also misrank two forms, as r²SCAN puts rutile above anatase, and hcp Co above bcc."], "caution": "The crystal's structure or ground state is in some doubt; see the notes after the results.", "structure": {"cell": {"a": 9.003, "b": 9.104, "c": 15.003}, "sites": [["C", "8l", 0, 0.0871, 0.053], ["C", "8m", 0.4229, 0, 0.2719], ["C", "8n", 0.4119, 0.412, 0], ["C", "16o", 0.0802, 0.2477, 0.1704], ["C", "16o", 0.1302, 0.1648, 0.0961], ["C", "16o", 0.1574, 0.3723, 0.1985], ["C", "16o", 0.166, 0.1597, 0.4222], ["C", "16o", 0.2133, 0.0807, 0.3491], ["C", "16o", 0.2477, 0.2855, 0.451]], "relaxed_in": "r²SCAN+rVV10", "starting_structure": "a measured one from the Crystallography Open Database"}, "values": {"band_gap_eV": 1.36, "gap_type": "indirect", "valence_top_at": "zone-boundary point k = (0, 0, 1)", "conduction_bottom_at": "near k = (0.45, 0, 0)", "least_direct_gap_eV": 1.55, "least_direct_gap_at": "Γ", "band_gap_with_spin_orbit_eV": 1.36}, "measured": ["Measured on C (diamond, Fd-3m): band gap 5.5 eV (bulk).", "Measured on C (diamond, Fd-3m): band gap 5.45 eV (298 K).", "Measured on C (phase not stated): band gap 5.5 eV (293 K, insulating carbon).", "Measured on C (diamond, Fd-3m): smallest direct gap 7.4 eV (300 K).", "Measured on C (Fd-3m): smallest direct gap 7.06 eV (extrapolated to 0 K, by spectroscopic ellipsometry, on type IIa diamond, or 7.14 eV by another analysis of the spectra)."], "ground_state": {"method": "r²SCAN+rVV10", "program": "dft", "energy_above_hull_meV_per_atom": 426, "band_gap_eV": 0.89, "magnetic_order": "none"}, "notes_on_the_results": {"notes": ["Spin–orbit coupling doesn't change the gap in r²SCAN on this structure, and so is taken not to change HSE06's.", "The remaining notes are on the crystal's structure and ground state.", "Another structure of this formula, a measured one (COD 1200018) in space group R-3m, lies 426 meV per atom below the crystal."]}, "run_times": {"this_property": ["HSE06 single point with band energies (60 atoms, 3×3×3 k-mesh, bands at 6 k-points): 48 s on 32 vCPUs (Intel Xeon).", "r²SCAN single point, 2 runs (60 atoms): 31 s (16 k-points) and 42 s (72 k-points) on 4 vCPUs (Intel Xeon).", "r²SCAN single point with band energies (60 atoms, 36 k-points, bands at 58 k-points): 3 s on one H100 GPU.", "r²SCAN single point with band energies (60 atoms, 36 k-points, bands at 16 k-points): 41 s on 4 vCPUs (Intel Xeon 6975P-C).", "r²SCAN+SOC single point with band energies (60 atoms, 3×3×3 k-mesh, with a search for the band edges over many further k-points): 24 s on 16 vCPUs (AMD EPYC).", "Together these used 40 vCPU-minutes and 3 s of an H100.", "Of these, the runs added for a study of the band edges with spin–orbit coupling (methods run: r²SCAN, r²SCAN+SOC) used 14 vCPU-minutes and 3 s of an H100.", "A calculation may also rest on runs that weren't added for it."]}}